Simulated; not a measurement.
{"formula": "ZrGe2", "space_group": "Cmcm", "property": "a calculation that gave no result", "of": {"calculation": "a search for hops in a learned potential", "settings": {"ion": "Ge", "by": "vacancy"}}, "method": {"name": "a search for hops in a learned potential, for the crystal as relaxed in r²SCAN", "program": "UPET 0.3.1, and the DFT code"}, "structure": {"cell": {"a": 3.815, "b": 15.235, "c": 3.77}, "sites": [["Zr", "4c", 0, 0.1062, 0.25], ["Ge", "4c", 0, 0.4425, 0.25], ["Ge", "4c", 0, 0.7496, 0.25]], "relaxed_in": "r²SCAN", "starting_structure": "a measured one from the Crystallography Open Database"}, "ground_state": {"method": "r²SCAN", "program": "dft", "energy_above_hull_meV_per_atom": 0, "magnetic_order": "none"}, "notes_on_the_results": {"notes": ["No barrier is given for Ge by vacancies in all three directions, since the lowest path that was found between Ge's own sites needs a hop of 3.50 Å, while Zr's lie 2.78 Å from them, so that a cycle of jumps through those, which isn't tried, may be lower. So DFT had no sound path to calculate. The search ran in the learned potential PET-MAD, in a supercell of 54 atoms that repeats every 9.5 Å, with the crystal's lattice held. The vacancy and its saddles were then relaxed again in a cell of 324 atoms (18.8 Å), whose energies are given. The vacancy is lowest at Ge1. It is 0.39 eV higher at Ge2. Energies are counted from the vacancy's lowest form. The vacancy's lowest hops are one from Ge1 to Ge1, of 2.57 Å in the bc plane, with its saddle at 0.28 eV; one from Ge2 to Ge2, of 2.68 Å along ⟨101⟩, at 0.90 eV; one from Ge1 to Ge2, of 3.50 Å in the ab plane, at 1.64 eV; one from Ge1 to Ge2, of 3.48 Å in the bc plane, at 1.69 eV. Of 10 candidate hops, 4 were followed to a saddle. As the potential relaxes them, without DFT, the hops that it followed to a saddle cross the crystal in all three directions at 1.64 eV, which fails a check and may be far off. That figure doesn't count as a value. Every barrier, place, length and energy here, but the perfect crystal's, comes from structures that the learned potential relaxed and DFT didn't. In the supercell the potential has 0.27 eV for the saddle that limits its own easiest path, and on the same structures, with no atom moved, a second potential, PET-OMat, has 0.25 eV."]}, "run_times": {"this_calculation": ["The learned potential PET-MAD, relaxations and nudged elastic bands for a vacancy's hops, then single points of the smaller cell in PET-OMat (53 atoms, at least 4 paths, minima and saddles relaxed again with 323 atoms): 3.0 min on 16 vCPUs (AMD EPYC)."]}}